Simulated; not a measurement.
{"formula": "Sr2PdPt3Bi4", "space_group": "P-4m2", "property": "optical response and colour of a metal", "method": {"name": "r²SCAN+rVV10", "program": "dft", "known_error": "In our tests on 21 metals, its reflectance near 633 nm missed the measured one by 4 percentage points in the median, but by 19 to 28 in copper, TiN and AuAl₂, and in an earlier test by 38 in VN."}, "notes": ["The spectrum is that of independent particles, without local fields or spin–orbit coupling. The free electrons' damping isn't calculated, but taken as 0.1 eV. The transitions between bands are smeared by 0.1 eV, and their lifetimes, which would smooth peaks and dips, are left out.", "A reflectance is a flat surface's at normal incidence, and the colour is that of its mirror reflection in daylight. They and ε are means over polarisations. The film is free-standing and has that mean ε, and the sunlight is AM1.5G. The sphere is far smaller than the wavelength, and a value for a range is a mean over photon energy. The dip is the lowest clear local minimum from 390 to 750 nm, and its place is only rough.", "The lowest plasmon is taken as the first energy at which ε₁ rises through zero with an ε₂ under 2, or under 5 if that zero is sharp. The strongest peak of energy loss can lie far higher. Over 8 eV ε₁ often grazes zero, so the plasmon can be many eV wide, and another zero could have counted. Its energy hasn't been tested against measurement."], "structure": {"cell": {"a": 4.843, "c": 10.767}, "sites": [["Sr", "2g", 0, 0.5, 0.2353], ["Pd", "1a", 0, 0, 0], ["Pt", "1b", 0.5, 0.5, 0], ["Pt", "2g", 0, 0.5, 0.6271], ["Bi", "1c", 0.5, 0.5, 0.5], ["Bi", "1d", 0, 0, 0.5], ["Bi", "2g", 0, 0.5, 0.8766]], "relaxed_in": "r²SCAN+rVV10", "starting_structure": "a calculated one from the Alexandria database"}, "values": {"unscreened_plasma_energy_of_free_electrons_eV": 3.77, "least_unscreened_plasma_energy_over_polarisations_eV": 2.44, "polarisation_of_plasmon_and_onset": "across c", "lowest_plasmon_eV": 11.12, "interband_onset_eV": null, "reflectance_percent": {"450 nm": 39, "550 nm": 45, "633 nm": 51, "650 nm": 51}, "permittivity_at_633_nm": {"ε1": -2.9, "ε2": 12}, "dip_in_reflectance": {"wavelength_nm": 480, "reflectance_percent": 36}, "interband_ε2": {"0.5 eV": 82, "0.75 eV": 40, "1 eV": 22, "1.25 eV": 20, "1.5 eV": 18, "2 eV": 11, "3 eV": 11, "5 eV": 8.2}, "plasmonic_quality_−ε1/ε2_at_633_nm": 0.24, "colour_CIELAB": {"L*": 73, "a*": 4, "b*": 7, "C*": 8}, "sunlight_absorbed_by_an_opaque_piece_percent": 44, "daylight_through_a_10_nm_film_percent": 40, "width_of_hyperbolic_range_eV": 0.0, "absorption_of_a_small_sphere_in_water_um2_per_um3": {"400 to 700 nm": 21, "700 to 1350 nm": 7.4}, "mean_interband_ε2_from_800_to_2500_nm": 32}, "ground_state": {"method": "r²SCAN+rVV10", "program": "dft", "energy_above_hull_meV_per_atom": 29, "magnetic_order": "none"}, "notes_on_the_results": {"notes": ["The free electrons' plasma energy is 3.77 eV (4.3 across c and 2.4 along c). The plasmon is given for light polarised across c, where the crystal conducts best. That polarisation's ε₁ first rises through zero at 2.16 eV, but with an ε₂ of 10 that is too damped to count as a plasmon. The lowest zero that is sharp, or has little loss, is the plasmon at 11.12 eV.", "Up to 8 eV, the mean ε₂ of the transitions between bands has a local peak of 11 at 2.9 eV. For light polarised across c, the ε₂ of the transitions between bands is already over 1 at 0.3 eV, the lowest energy that is looked at, so no onset is given. A clear window, in which it stays under 1 just above the plasmon, is looked for only where the plasmon lies under 5 eV.", "At 633 nm, depending on the polarisation, it reflects 48% across c and 55% along c, a contrast of 6 points by the unrounded values.", "Between 0.5 and 5 eV, a small sphere of it in water absorbs with its most prominent peak at 2.44 eV, where its cross-section for each volume is 26 μm² per μm³ and ε is −1.1 + 6.6i for the polarisation that absorbs most. By 5 eV that cross-section has risen further, to 56. The sphere's plasmon needs ε₁ near −3.5 and a small ε₂.", "From 6.12 eV to 6.88 eV, ε₁ is negative for one polarisation and positive for another, and that is the widest of several such stretches. But to count as hyperbolic it has to be larger in size than ε₂ in both, and no such range is 0.05 eV wide. Within that stretch it comes nearest at 6.60 eV, where ε is −1.8 + 6.1i across c and 1.2 + 5.9i along c."]}, "run_times": {"this_property": ["r²SCAN+rVV10 single point with independent-particle optics (10 atoms, 256 k-points, 128-point k-mesh for the optics, 178 bands, k·p interpolation between the k-points): 2.8 min on 4 vCPUs (AMD EPYC)."]}}